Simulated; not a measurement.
{"series": "The ions of ScX2, in the gas", "what_changes": "the ligand X", "about": "These values are gathered from the members' own records, and the series may have further members that aren't given here. A pair of members is compared in the methods that have both. The methods disagree on it if two put it in opposite orders, each by more than any stated margin, and it's otherwise too close to tell if one is within that margin. Signs are counted likewise. A percentage is null where the mean size is within the margin. Agreement between methods doesn't show that they're right.", "quantities": [{"quantity": "the vertical ionisation energy, in eV", "methods_and_checks": ["Single points in PySCF, in a triple-zeta basis with diffuse functions (quadruple zeta for CCSD(T)), on ωB97X-D3(BJ) structures, with a shared spin–orbit shift and, unless the value is vertical, zero-point energy. A member may never have been made. The check that follows covers only the members that are marked as within it. On 24 measured vertical ionisation energies of transition metals' compounds (d⁰ and d¹⁰ halides and oxides, metallocenes and two carbonyls), ωB97M-V is off by a mean of 0.22 eV (2.3%), which passes the limit of 5% that was set beforehand, as do its trends."], "members": [{"member": "ScCp2 (X = Cp)", "ωB97M-V": 5.27, "PBE0-D3(BJ)": 5.27, "r²SCAN-D4": 5.31, "B2GP-PLYP-D3(BJ)": 5.09}, {"member": "Sc(MeCp)2 (X = MeCp, methylcyclopentadienyl)", "ωB97M-V": 5.05, "PBE0-D3(BJ)": 5.04, "r²SCAN-D4": 5.08, "B2GP-PLYP-D3(BJ)": 4.88}, {"member": "ScH2 (X = H)", "ωB97M-V": 6.85, "PBE0-D3(BJ)": 6.88, "r²SCAN-D4": 6.85, "B2GP-PLYP-D3(BJ)": 6.88, "CCSD(T)": 6.83}, {"member": "ScMe2 (X = Me)", "ωB97M-V": 6.12, "PBE0-D3(BJ)": 6.15, "r²SCAN-D4": 6.1, "B2GP-PLYP-D3(BJ)": 6.17, "CCSD(T)": 6.18}, {"member": "ScF2 (X = F)", "ωB97M-V": 7.12, "PBE0-D3(BJ)": 7.2, "r²SCAN-D4": 7.07, "B2GP-PLYP-D3(BJ)": 7.18, "CCSD(T)": 7.16}, {"member": "ScCl2 (X = Cl)", "ωB97M-V": 7.77, "PBE0-D3(BJ)": 7.65, "r²SCAN-D4": 7.58, "B2GP-PLYP-D3(BJ)": 7.58, "CCSD(T)": 7.52}, {"member": "ScI2 (X = I)", "note": "ωB97M-V is 0.40 eV from CCSD(T) for this value, so the main value is unsure.", "ωB97M-V": 7.59, "PBE0-D3(BJ)": 7.32, "r²SCAN-D4": 7.06, "B2GP-PLYP-D3(BJ)": 7.22, "CCSD(T)": 7.19}, {"member": "Sc(NH2)2 (X = NH2, amido)", "ωB97M-V": 5.81, "PBE0-D3(BJ)": 5.85, "r²SCAN-D4": 5.74, "B2GP-PLYP-D3(BJ)": 5.88, "CCSD(T)": 5.93}, {"member": "Sc(OH)2 (X = OH, hydroxo)", "ωB97M-V": 6.07, "PBE0-D3(BJ)": 6.13, "r²SCAN-D4": 6.02, "B2GP-PLYP-D3(BJ)": 6.13, "CCSD(T)": 6.15}, {"member": "Sc(OMe)2 (X = OMe, methoxo)", "ωB97M-V": 5.78, "PBE0-D3(BJ)": 5.81, "r²SCAN-D4": 5.69, "B2GP-PLYP-D3(BJ)": 5.79, "CCSD(T)": 5.85}, {"member": "Sc(SH)2 (X = SH, sulfanyl)", "ωB97M-V": 7.16, "PBE0-D3(BJ)": 7.11, "r²SCAN-D4": 7.01, "B2GP-PLYP-D3(BJ)": 7.08, "CCSD(T)": 7.11}], "agreement": {"margin": 0.05, "all methods": {"on_each_member's_sign": {"agree": 11, "disagree": 0}, "on_each_pair's_order": {"agree": 50, "disagree": 0, "too_close_to_tell": 5}}, "PBE0-D3(BJ) against ωB97M-V": {"on_each_member's_sign": {"agree": 11, "disagree": 0}, "on_each_pair's_order": {"agree": 52, "disagree": 0, "too_close_to_tell": 3}, "mean_difference": -0.0164, "mean_absolute_difference_as_percent_of_the_mean_size": 1.0, "mean_absolute_difference_in_changes_between_members_as_percent_of_their_mean_size": 9.4}, "r²SCAN-D4 against ωB97M-V": {"on_each_member's_sign": {"agree": 11, "disagree": 0}, "on_each_pair's_order": {"agree": 50, "disagree": 0, "too_close_to_tell": 5}, "mean_difference": -0.0982, "mean_absolute_difference_as_percent_of_the_mean_size": 1.7, "mean_absolute_difference_in_changes_between_members_as_percent_of_their_mean_size": 14.3}, "B2GP-PLYP-D3(BJ) against ωB97M-V": {"on_each_member's_sign": {"agree": 11, "disagree": 0}, "on_each_pair's_order": {"agree": 51, "disagree": 0, "too_close_to_tell": 4}, "mean_difference": -0.0645, "mean_absolute_difference_as_percent_of_the_mean_size": 1.8, "mean_absolute_difference_in_changes_between_members_as_percent_of_their_mean_size": 14.7}, "CCSD(T) against ωB97M-V": {"on_each_member's_sign": {"agree": 9, "disagree": 0}, "on_each_pair's_order": {"agree": 32, "disagree": 0, "too_close_to_tell": 4}, "mean_difference": -0.0389, "mean_absolute_difference_as_percent_of_the_mean_size": 1.8, "mean_absolute_difference_in_changes_between_members_as_percent_of_their_mean_size": 20.6}}}, {"quantity": "the adiabatic ionisation energy, in eV", "methods_and_checks": ["Single points in PySCF, in a triple-zeta basis with diffuse functions (quadruple zeta for CCSD(T)), on ωB97X-D3(BJ) structures, with a shared spin–orbit shift and, unless the value is vertical, zero-point energy. A member may never have been made. Each ion has the lowest form that any start reached. Other isomers weren't searched for, and may lie lower. The check that follows covers only the members that are marked as within it. On 23 measured adiabatic ionisation energies of transition metals' compounds (small oxides, carbonyls, Cp compounds and three monofluorides), ωB97M-V is off by a mean of 0.22 eV (2.9%), which passes the limit of 5% that was set beforehand, as do its trends."], "members": [{"member": "ScCp2 (X = Cp)", "ωB97M-V": 5.19, "PBE0-D3(BJ)": 5.16, "r²SCAN-D4": 5.17, "B2GP-PLYP-D3(BJ)": 5.04}, {"member": "Sc(MeCp)2 (X = MeCp, methylcyclopentadienyl)", "ωB97M-V": 4.99, "PBE0-D3(BJ)": 4.96, "r²SCAN-D4": 4.98, "B2GP-PLYP-D3(BJ)": 4.83}, {"member": "ScH2 (X = H)", "note": "The methods disagree on the spin of ScH2⁺: the triplet is lower in PBE0-D3(BJ), by up to 0.02 eV. The relaxed ScH2⁺ is taken as the singlet in every method.", "ωB97M-V": 6.69, "PBE0-D3(BJ)": 6.74, "r²SCAN-D4": 6.72, "B2GP-PLYP-D3(BJ)": 6.74, "CCSD(T)": 6.7}, {"member": "ScMe2 (X = Me)", "ωB97M-V": 6.0, "PBE0-D3(BJ)": 6.02, "r²SCAN-D4": 5.97, "B2GP-PLYP-D3(BJ)": 6.06, "CCSD(T)": 6.08}, {"member": "ScF2 (X = F)", "note": "It's within the check.", "ωB97M-V": 6.98, "PBE0-D3(BJ)": 7.02, "r²SCAN-D4": 6.91, "B2GP-PLYP-D3(BJ)": 7.05, "CCSD(T)": 7.03}, {"member": "ScCl2 (X = Cl)", "ωB97M-V": 7.17, "PBE0-D3(BJ)": 7.01, "r²SCAN-D4": 6.94, "B2GP-PLYP-D3(BJ)": 7.01, "CCSD(T)": 6.92}, {"member": "ScI2 (X = I)", "note": "ωB97M-V is 0.37 eV from CCSD(T) for this value, so the main value is unsure.", "ωB97M-V": 7.21, "PBE0-D3(BJ)": 6.95, "r²SCAN-D4": 6.7, "B2GP-PLYP-D3(BJ)": 6.87, "CCSD(T)": 6.84}, {"member": "Sc(NH2)2 (X = NH2, amido)", "ωB97M-V": 5.71, "PBE0-D3(BJ)": 5.74, "r²SCAN-D4": 5.63, "B2GP-PLYP-D3(BJ)": 5.8, "CCSD(T)": 5.85}, {"member": "Sc(OH)2 (X = OH, hydroxo)", "ωB97M-V": 5.96, "PBE0-D3(BJ)": 5.99, "r²SCAN-D4": 5.9, "B2GP-PLYP-D3(BJ)": 6.04, "CCSD(T)": 6.05}, {"member": "Sc(OMe)2 (X = OMe, methoxo)", "ωB97M-V": 5.68, "PBE0-D3(BJ)": 5.7, "r²SCAN-D4": 5.6, "B2GP-PLYP-D3(BJ)": 5.71, "CCSD(T)": 5.75}, {"member": "Sc(SH)2 (X = SH, sulfanyl)", "ωB97M-V": 6.77, "PBE0-D3(BJ)": 6.68, "r²SCAN-D4": 6.55, "B2GP-PLYP-D3(BJ)": 6.67, "CCSD(T)": 6.71}], "agreement": {"margin": 0.05, "all methods": {"on_each_member's_sign": {"agree": 11, "disagree": 0}, "on_each_pair's_order": {"agree": 48, "disagree": 3, "too_close_to_tell": 4}}, "PBE0-D3(BJ) against ωB97M-V": {"on_each_member's_sign": {"agree": 11, "disagree": 0}, "on_each_pair's_order": {"agree": 49, "disagree": 2, "too_close_to_tell": 4}, "mean_difference": -0.0345, "mean_absolute_difference_as_percent_of_the_mean_size": 1.1, "mean_absolute_difference_in_changes_between_members_as_percent_of_their_mean_size": 11.2}, "r²SCAN-D4 against ωB97M-V": {"on_each_member's_sign": {"agree": 11, "disagree": 0}, "on_each_pair's_order": {"agree": 48, "disagree": 2, "too_close_to_tell": 5}, "mean_difference": -0.116, "mean_absolute_difference_as_percent_of_the_mean_size": 2.0, "mean_absolute_difference_in_changes_between_members_as_percent_of_their_mean_size": 16.7}, "B2GP-PLYP-D3(BJ) against ωB97M-V": {"on_each_member's_sign": {"agree": 11, "disagree": 0}, "on_each_pair's_order": {"agree": 49, "disagree": 2, "too_close_to_tell": 4}, "mean_difference": -0.0482, "mean_absolute_difference_as_percent_of_the_mean_size": 1.9, "mean_absolute_difference_in_changes_between_members_as_percent_of_their_mean_size": 17.0}, "CCSD(T) against ωB97M-V": {"on_each_member's_sign": {"agree": 9, "disagree": 0}, "on_each_pair's_order": {"agree": 30, "disagree": 2, "too_close_to_tell": 4}, "mean_difference": -0.0267, "mean_absolute_difference_as_percent_of_the_mean_size": 1.9, "mean_absolute_difference_in_changes_between_members_as_percent_of_their_mean_size": 25.5}}}, {"quantity": "the adiabatic electron affinity, in eV", "methods_and_checks": ["Single points in PySCF, in a triple-zeta basis with diffuse functions (quadruple zeta for CCSD(T)), on ωB97X-D3(BJ) structures, with a shared spin–orbit shift and, unless the value is vertical, zero-point energy. A member may never have been made. Each ion has the lowest form that any start reached. Other isomers weren't searched for, and may lie lower. The check that follows covers only the members that are marked as within it. On 36 measured adiabatic electron affinities of transition metals' compounds (mostly oxides and carbonyls, with only two halides), ωB97M-V is off by a mean of 0.20 eV (9.8%), which passes the limit of 12% that was set beforehand, as do its trends."], "members": [{"member": "ScCp2 (X = Cp)", "note": "In ωB97M-V the anion lies above the neutral and a free electron, so it's at best metastable. ScCp2⁻ holds its electron so weakly that more diffuse functions might bind it markedly more. The singlet of ScCp2⁻ lies too close to its triplet to be sure of its spin.", "ωB97M-V": -0.15, "PBE0-D3(BJ)": 0.08, "r²SCAN-D4": 0.22, "B2GP-PLYP-D3(BJ)": -0.06}, {"member": "Sc(MeCp)2 (X = MeCp, methylcyclopentadienyl)", "note": "The lowest form found of Sc(MeCp)2⁻ doesn't hold its electron in ωB97M-V."}, {"member": "ScH2 (X = H)", "note": "In ωB97M-V, ScH2⁻ is a mixture of spins (⟨S²⟩ is 0.46, against 0.00 for a pure singlet), and no energy is corrected for that.", "ωB97M-V": 0.65, "PBE0-D3(BJ)": 0.77, "r²SCAN-D4": 0.83, "B2GP-PLYP-D3(BJ)": 0.64, "CCSD(T)": 0.84}, {"member": "ScMe2 (X = Me)", "note": "In the reference determinant of CCSD(T), ScMe2⁻ is a mixture of spins (⟨S²⟩ is 0.45, against 0.00 for a pure singlet), which makes CCSD(T) less sure.", "ωB97M-V": 0.73, "PBE0-D3(BJ)": 0.66, "r²SCAN-D4": 0.73, "B2GP-PLYP-D3(BJ)": 0.78, "CCSD(T)": 0.95}, {"member": "ScF2 (X = F)", "ωB97M-V": 1.13, "PBE0-D3(BJ)": 1.03, "r²SCAN-D4": 0.9, "B2GP-PLYP-D3(BJ)": 1.13, "CCSD(T)": 1.35}, {"member": "ScCl2 (X = Cl)", "note": "In the reference determinant of CCSD(T), ScCl2⁻ is a mixture of spins (⟨S²⟩ is 0.34, against 0.00 for a pure singlet), which makes CCSD(T) less sure.", "ωB97M-V": 1.57, "PBE0-D3(BJ)": 1.5, "r²SCAN-D4": 1.44, "B2GP-PLYP-D3(BJ)": 1.63, "CCSD(T)": 1.76}, {"member": "ScI2 (X = I)", "note": "In ωB97M-V, ScI2⁻ is a mixture of spins (⟨S²⟩ is 0.23, against 0.00 for a pure singlet), and no energy is corrected for that.", "ωB97M-V": 1.7, "PBE0-D3(BJ)": 1.63, "r²SCAN-D4": 1.75, "B2GP-PLYP-D3(BJ)": 1.63, "CCSD(T)": 1.81}, {"member": "Sc(NH2)2 (X = NH2, amido)", "ωB97M-V": 0.63, "PBE0-D3(BJ)": 0.55, "r²SCAN-D4": 0.47, "B2GP-PLYP-D3(BJ)": 0.64, "CCSD(T)": 0.82}, {"member": "Sc(OH)2 (X = OH, hydroxo)", "ωB97M-V": 0.64, "PBE0-D3(BJ)": 0.55, "r²SCAN-D4": 0.46, "B2GP-PLYP-D3(BJ)": 0.63, "CCSD(T)": 0.81}, {"member": "Sc(OMe)2 (X = OMe, methoxo)", "ωB97M-V": 0.68, "PBE0-D3(BJ)": 0.57, "r²SCAN-D4": 0.49, "B2GP-PLYP-D3(BJ)": 0.63, "CCSD(T)": 0.82}, {"member": "Sc(SH)2 (X = SH, sulfanyl)", "ωB97M-V": 1.46, "PBE0-D3(BJ)": 1.29, "r²SCAN-D4": 1.29, "B2GP-PLYP-D3(BJ)": 1.47, "CCSD(T)": 1.59}], "agreement": {"margin": 0.05, "all methods": {"on_each_member's_sign": {"agree": 9, "disagree": 1}, "on_each_pair's_order": {"agree": 36, "disagree": 1, "too_close_to_tell": 8}}, "PBE0-D3(BJ) against ωB97M-V": {"on_each_member's_sign": {"agree": 9, "disagree": 1}, "on_each_pair's_order": {"agree": 37, "disagree": 1, "too_close_to_tell": 7}, "mean_difference": -0.041, "mean_absolute_difference_as_percent_of_the_mean_size": 11.9, "mean_absolute_difference_in_changes_between_members_as_percent_of_their_mean_size": 18.8}, "r²SCAN-D4 against ωB97M-V": {"on_each_member's_sign": {"agree": 9, "disagree": 1}, "on_each_pair's_order": {"agree": 37, "disagree": 1, "too_close_to_tell": 7}, "mean_difference": -0.046, "mean_absolute_difference_as_percent_of_the_mean_size": 17.8, "mean_absolute_difference_in_changes_between_members_as_percent_of_their_mean_size": 33.6}, "B2GP-PLYP-D3(BJ) against ωB97M-V": {"on_each_member's_sign": {"agree": 10, "disagree": 0}, "on_each_pair's_order": {"agree": 37, "disagree": 0, "too_close_to_tell": 8}, "mean_difference": 0.008, "mean_absolute_difference_as_percent_of_the_mean_size": 3.9, "mean_absolute_difference_in_changes_between_members_as_percent_of_their_mean_size": 9.0}, "CCSD(T) against ωB97M-V": {"on_each_member's_sign": {"agree": 9, "disagree": 0}, "on_each_pair's_order": {"agree": 28, "disagree": 0, "too_close_to_tell": 8}, "mean_difference": 0.173, "mean_absolute_difference_as_percent_of_the_mean_size": 17.0, "mean_absolute_difference_in_changes_between_members_as_percent_of_their_mean_size": 9.1}}}, {"quantity": "the peak of the total cross section for ionisation by electrons, in Å²", "methods_and_checks": ["The binary-encounter-Bethe (BEB) model, on PySCF's Hartree–Fock orbitals with its threshold moved to DFT's ionisation energy, or on G₀W₀'s levels from ωB97X-D3(BJ). Both have core potentials beyond Ne. On 1 measured peak cross section of a transition metal's compound, BEB on Hartree–Fock's levels is off by 0.30 Å² (2.0%), but that is too few to judge."], "members": [{"member": "ScCp2 (X = Cp)", "BEB on Hartree–Fock's levels": 26.0, "BEB on G₀W₀'s levels": 29.4}, {"member": "Sc(MeCp)2 (X = MeCp, methylcyclopentadienyl)", "BEB on Hartree–Fock's levels": 31.3, "BEB on G₀W₀'s levels": 35.6}, {"member": "ScH2 (X = H)", "BEB on Hartree–Fock's levels": 5.75, "BEB on G₀W₀'s levels": 6.08}, {"member": "ScMe2 (X = Me)", "BEB on Hartree–Fock's levels": 11.0, "BEB on G₀W₀'s levels": 12.2}, {"member": "ScF2 (X = F)", "BEB on Hartree–Fock's levels": 5.37, "BEB on G₀W₀'s levels": 6.36}, {"member": "ScCl2 (X = Cl)", "BEB on Hartree–Fock's levels": 10.3, "BEB on G₀W₀'s levels": 11.3}, {"member": "ScI2 (X = I)", "BEB on Hartree–Fock's levels": 14.8, "BEB on G₀W₀'s levels": 15.8}, {"member": "Sc(NH2)2 (X = NH2, amido)", "BEB on Hartree–Fock's levels": 9.69, "BEB on G₀W₀'s levels": 10.8}, {"member": "Sc(OH)2 (X = OH, hydroxo)", "BEB on Hartree–Fock's levels": 7.61, "BEB on G₀W₀'s levels": 8.75}, {"member": "Sc(OMe)2 (X = OMe, methoxo)", "BEB on Hartree–Fock's levels": 12.7, "BEB on G₀W₀'s levels": 14.5}, {"member": "Sc(SH)2 (X = SH, sulfanyl)", "BEB on Hartree–Fock's levels": 12.4, "BEB on G₀W₀'s levels": 13.5}], "agreement": {"BEB on G₀W₀'s levels against BEB on Hartree–Fock's levels": {"on_each_member's_sign": {"agree": 11, "disagree": 0}, "on_each_pair's_order": {"agree": 54, "disagree": 1}, "mean_difference": 1.58, "mean_absolute_difference_as_percent_of_the_mean_size": 11.8, "mean_absolute_difference_in_changes_between_members_as_percent_of_their_mean_size": 13.5}}}, {"quantity": "the mean static electronic polarisability, in Å³", "methods_and_checks": ["ωB97M-V without its VV10 term, in PySCF, with all electrons in x2c-TZVPPall and diffuse functions. The polarisability is the electronic part alone, from the dipole in small static fields. The check that follows covers only the members that are marked as within it. On 16 measured polarisabilities (of hydrides, halides, three metallocenes and OsO4), ωB97M-V is off by a mean of 0.31 Å³ (3.6%), which passes the limit of 6% that was set beforehand, as do its trends."], "members": [{"member": "ScCp2 (X = Cp)", "ωB97M-V": 20.4}, {"member": "Sc(MeCp)2 (X = MeCp, methylcyclopentadienyl)", "ωB97M-V": 24.3}, {"member": "ScH2 (X = H)", "ωB97M-V": 13.4}, {"member": "ScMe2 (X = Me)", "ωB97M-V": 17.0}, {"member": "ScF2 (X = F)", "ωB97M-V": 12.2}, {"member": "ScCl2 (X = Cl)", "note": "It has no value, since the dipole didn't change linearly with the field."}, {"member": "ScI2 (X = I)", "ωB97M-V": 15.8}, {"member": "Sc(NH2)2 (X = NH2, amido)", "ωB97M-V": 15.9}, {"member": "Sc(OH)2 (X = OH, hydroxo)", "ωB97M-V": 14.0}, {"member": "Sc(OMe)2 (X = OMe, methoxo)", "ωB97M-V": 18.5}, {"member": "Sc(SH)2 (X = SH, sulfanyl)", "ωB97M-V": 14.5}]}]}